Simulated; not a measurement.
{"reaction": "RuCp(allyl)(CO) + H2 → RuCpH(CO) + propene", "what": "Exchange of allyl in (allyl)(carbonyl)(cyclopentadienyl)ruthenium with H2, in the gas", "ligands": {"Cp": "cyclopentadienyl", "allyl": "allyl", "CO": "carbonyl"}, "about": "Each species is calculated as one uncharged molecule in vacuum, in its lowest form found, whatever its form in a real solid, liquid or vapour. Molecules are chosen to fill series, and some have never been made.", "method": {"program": "The DFT code, in Gaussian basis sets, with all electrons and scalar relativity (X2C).", "structures": "Shapes, conformers and spins were searched with the learned potential OrbMol-v2. The lowest few of each spin were then relaxed in PBE0-D3(BJ), which also gave the harmonic vibrations. That used x2c-TZVPPall on C and H, and the energies' basis on other atoms.", "energies": "Single points on those structures, each with a search for lower electronic states, in x2c-TZVPPall (quadruple zeta from K on) with added diffuse functions, and with no counterpoise correction. Open shells are unrestricted, and so is a singlet where that lowers it. Each species has the spin that is lowest in ωB97M-V, which is the main method. ωB97M(2) is a double hybrid. Its second-order term can fail badly for a partly filled d shell, above all in the first row.", "CCSD(T)": "On restricted Hartree–Fock orbitals, in x2c-TZVPPall, plus MP2's change on going to x2c-QZVPPall with added diffuse functions. Hf to Hg instead have cc-pwCVTZ-PP and cc-pwCVQZ-PP, with core potentials. The valence is correlated, with any shells just under it, and the rest is frozen. It isn't extrapolated to a complete basis.", "thermal_terms": "An ideal gas at 1 bar, of rigid rotors with PBE0-D3(BJ)'s unscaled harmonic vibrations. The entropy of modes under about 100 cm⁻¹ is damped by Grimme's formula. Only one conformer counts, so entropies and free energies of floppy molecules are rough. All the methods share these terms, and the spin–orbit shift.", "charges_and_bond_orders": "Intrinsic charges and spin populations come from the DFT code's own form of intrinsic atomic orbitals, and bond orders are Wiberg–Mayer indices in similar orbitals.", "spin_orbit_coupling": "Its shift is that of self-consistent two-component PBE0, in a triple-zeta basis with spin–orbit core potentials on heavy atoms. A light degenerate radical has its first-order lowering instead, and a free F, Cl or Br atom has its hydride's shift plus that lowering (an atom's from the DFT code's built-in PBE atom)."}, "check_against_measurements": "This reaction counts as unchecked, as the check had too few cases like it. On 30 measured exchange enthalpies (nearly all the mean, per ligand, of replacing all of a centre's halides, methyls or hydrides with HF or water), ωB97M-V is off by a mean of 5 kJ/mol (11%), and passes the marks that were set beforehand.", "check_of_the_search": "Of 139 random reactions that were searched again, with 2.5 times the effort and other random starts, 0 of 263 species and 2 of 32 saddles came out over 4 kJ/mol lower. The largest fall in a barrier was 41 kJ/mol (13%). The reaction enthalpies moved by a mean of 0.1 kJ/mol (0.04%). That leaves out 1 whose repeat hadn't ended.", "products_less_reactants": {"enthalpy_at_298_K_kJ_per_mol": {"ωB97M-V": 124.8, "PBE0-D3(BJ)": 130.1, "r²SCAN-D4": 134.8, "ωB97M(2)": 151.7, "CCSD(T)": 143.6}, "agreement": "The 5 values agree on its sign. They span 27 kJ/mol, or 22% of ωB97M-V's.", "its_parts_kJ_per_mol": {"ωB97M-V electronic energy": 116.3, "spin–orbit shift": -0.5, "PBE0-D3(BJ) zero-point energy": 12.2, "heating to 298 K": -3.2}, "PBE0-D3(BJ)_entropy_at_298_K_J_per_mol_K": 86, "ωB97M-V_Gibbs_energy_at_1_bar_kJ_per_mol": {"298 K": 99, "500 K": 82, "700 K": 67}, "D3(BJ)_dispersion's_part_of_PBE0's_value_kJ_per_mol": 15.9}, "barrier": {"path": "One step, in the reactant's spin, in which one molecule of the co-reactant binds to the centre, and passes a hydrogen to the leaving ligand's donor atom. No other mechanism was searched, and one may be faster. Oxidative addition followed by reductive elimination, a common path on a centre with d electrons to spare, wasn't searched.", "search": "It's the lowest found in 24 tries with the learned potential OrbMol-v2, refined in PBE0-D3(BJ). Only the potential's own saddle, which lies close by, was followed downhill to both sides.", "check_against_measurements": "This kind of step is unchecked, as the check had no such case. A check on 9 measured activation energies (of β-hydride elimination from alkyls of B, Al and Ga, and of the decay of SiH4, Si2H6 and GeH4) missed its marks, as only 5 gave a saddle in PBE0. With ωB97M-V added for such saddles, 9 of the same cases give one, and ωB97M-V is off by a mean of 10 kJ/mol (6.3%), and most on Si2H6, whose saddle lies under its products. Its changes between like molecules are 83% off, and too few are clear for a verdict.", "from_the_separate_reactants_to_the_saddle_without_tunnelling": {"enthalpy_at_298_K_kJ_per_mol": {"ωB97M-V": 190.6, "PBE0-D3(BJ)": 172.1, "r²SCAN-D4": 170.7, "ωB97M(2)": 200.7, "CCSD(T)": 202.7}, "agreement": "The 5 values agree on its sign. They span 32 kJ/mol, or 17% of ωB97M-V's.", "its_parts_kJ_per_mol": {"ωB97M-V electronic energy": 193.7, "spin–orbit shift": -0.3, "PBE0-D3(BJ) zero-point energy": 2.8, "heating to 298 K": -5.6}, "PBE0-D3(BJ)_entropy_at_298_K_J_per_mol_K": -101, "ωB97M-V_Gibbs_energy_at_1_bar_kJ_per_mol": {"298 K": 221, "500 K": 243, "700 K": 266}, "D3(BJ)_dispersion's_part_of_PBE0's_value_kJ_per_mol": -5.6}, "saddle_in_PBE0-D3(BJ)": {"imaginary_wavenumber_cm⁻¹": 1642, "breaking": [{"bond": "H–H", "length_Å": 1.042, "order": 0.39}, {"bond": "Ru–C", "length_Å": 3.393, "order": 0.12}], "forming": [{"bond": "C–H", "length_Å": 1.493, "order": 0.31}, {"bond": "Ru–H", "length_Å": 1.7, "order": 0.39}], "moving_hydrogen's_intrinsic_charge_e": 0.2, "centre's_intrinsic_charge_e": 0.56, "atoms_Å": "Ru 0.000 0.000 0.000; C -0.145 1.091 -1.944; C 0.108 2.020 -0.896; C -0.972 1.977 0.017; C -1.935 1.039 -0.487; C -1.414 0.497 -1.676; H 0.476 0.905 -2.804; H 0.986 2.640 -0.802; H -1.075 2.577 0.907; H -2.883 0.794 -0.035; H -1.886 -0.263 -2.281; C -1.438 -2.635 1.582; C -1.208 -2.452 0.225; C 0.053 -2.220 -0.375; H -0.642 -3.014 2.215; H -2.450 -2.732 1.950; H -2.081 -2.271 -0.400; H 0.907 -2.674 0.119; H 0.087 -2.305 -1.457; C 1.784 -0.146 0.423; O 2.906 -0.205 0.661; H -0.338 -0.383 1.622; H -0.944 -1.227 1.538"}}, "rates": {"method": "Transition-state theory for this one path, with no tunnelling or recrossing, for a free precursor molecule in 100 Pa of the co-reactant. It's capped where the step or its reverse would outrun the collisions of hard spheres 5 Å across. Oxidative addition followed by reductive elimination, a common path on a centre with d electrons to spare, wasn't searched. It's the forward rate alone, in the high-pressure limit, so a small molecule at a reactor's pressure can be far slower, and a surface far faster. The rates aren't checked against measurements, and an error of 10 kJ/mol changes one 8-fold at 300 °C. The methods share their entropies, whose error can be tenfold too, and isn't in the spread.", "200 °C": {"log10_of_the_rate_per_s": {"ωB97M-V": -16.5, "PBE0-D3(BJ)": -14.4, "r²SCAN-D4": -14.3, "ωB97M(2)": -17.6, "CCSD(T)": -17.8}, "spread_across_methods_in_powers_of_ten": 3.5, "in_ωB97M-V": {"set_by": "the saddle", "ΔH_kJ_per_mol": 189, "log10_of_the_prefactor_of_exp(−ΔH/RT)_per_s": 4.3}}, "300 °C": {"log10_of_the_rate_per_s": {"ωB97M-V": -12.8, "PBE0-D3(BJ)": -11.1, "r²SCAN-D4": -11.0, "ωB97M(2)": -13.7, "CCSD(T)": -13.9}, "spread_across_methods_in_powers_of_ten": 2.9, "in_ωB97M-V": {"set_by": "the saddle", "ΔH_kJ_per_mol": 188, "log10_of_the_prefactor_of_exp(−ΔH/RT)_per_s": 4.3}}, "400 °C": {"log10_of_the_rate_per_s": {"ωB97M-V": -10.2, "PBE0-D3(BJ)": -8.8, "r²SCAN-D4": -8.7, "ωB97M(2)": -11.0, "CCSD(T)": -11.2}, "spread_across_methods_in_powers_of_ten": 2.5, "in_ωB97M-V": {"set_by": "the saddle", "ΔH_kJ_per_mol": 188, "log10_of_the_prefactor_of_exp(−ΔH/RT)_per_s": 4.3}}}, "species": [{"species": "RuCp(allyl)(CO)", "name": "(allyl)(carbonyl)(cyclopentadienyl)ruthenium", "formula": "C9H10ORu", "spin": "singlet", "spins_tried": ["singlet", "triplet", "quintet"], "starts_relaxed": {"by the learned potential": 62, "by DFT, until clearly higher": 8}, "in_PBE0-D3(BJ)": {"bonds_to_the_centre": [{"ligand": "Cp", "count": 1, "binds": "by 5 of its 5 possible donor atoms", "distances_Å": {"Ru–C": [2.209, 2.21, 2.235, 2.236, 2.246]}, "sum_of_those_bonds'_orders": 1.33, "ligand's_intrinsic_charge_e": -0.29}, {"ligand": "allyl", "count": 1, "binds": "by 3 of its 3 possible donor atoms", "distances_Å": {"Ru–C": [2.112, 2.191, 2.192]}, "sum_of_those_bonds'_orders": 1.42, "ligand's_intrinsic_charge_e": -0.25}, {"ligand": "CO", "count": 1, "distances_Å": {"Ru–C": 1.845}, "bond_order": 1.12, "relaxed_force_constant_N_per_m": 350, "ligand's_intrinsic_charge_e": -0.11}], "angles_degrees": {"C–Ru–Cp": [128], "C–Ru–allyl": [92], "Cp–Ru–allyl": [141]}, "centre's_charge_e": {"intrinsic": 0.64, "Bader": 0.7}, "dipole_moment_D": 2.67, "highest_filled_level_eV": -6.33, "orbital_gap_eV": 5.99, "zero_point_energy_kJ_per_mol": 434.1, "entropy_at_298_K_J_per_mol_K": 415, "strongest_harmonic_infrared_bands_[cm⁻¹,km/mol]": [[552, 40], [640, 26], [825, 51], [2061, 918], [3148, 23]], "atoms_Å": "Ru 0.000 0.000 0.000; C -0.238 1.186 -1.881; C 0.376 1.987 -0.890; C -0.548 2.131 0.196; C -1.723 1.416 -0.136; C -1.534 0.827 -1.417; H 0.202 0.897 -2.822; H 1.357 2.430 -0.952; H -0.385 2.699 1.097; H -2.605 1.331 0.479; H -2.256 0.231 -1.952; C -0.826 -1.677 1.143; C -0.571 -2.023 -0.205; C 0.744 -1.933 -0.718; H -0.138 -1.984 1.920; H -1.858 -1.603 1.464; H -1.404 -2.124 -0.894; H 1.583 -2.264 -0.118; H 0.884 -2.050 -1.786; C 1.399 -0.056 1.201; O 2.270 -0.061 1.950"}}, {"species": "H2", "name": "hydrogen", "formula": "H2", "smiles": "[H][H]", "spin": "singlet"}, {"species": "RuCpH(CO)", "name": "carbonyl(cyclopentadienyl)hydridoruthenium", "formula": "C6H6ORu", "spin": "singlet", "spins_tried": ["singlet", "triplet", "quintet"], "starts_relaxed": {"by the learned potential": 54, "by DFT, until clearly higher": 6}, "in_PBE0-D3(BJ)": {"bonds_to_the_centre": [{"ligand": "Cp", "count": 1, "binds": "by 5 of its 5 possible donor atoms", "distances_Å": {"Ru–C": [2.107, 2.138, 2.229, 2.271, 2.278]}, "sum_of_those_bonds'_orders": 1.67, "ligand's_intrinsic_charge_e": -0.21}, {"ligand": "H", "count": 1, "distances_Å": {"Ru–H": 1.606}, "bond_order": 0.7, "relaxed_force_constant_N_per_m": 225, "ligand's_intrinsic_charge_e": -0.19}, {"ligand": "CO", "count": 1, "distances_Å": {"Ru–C": 1.852}, "bond_order": 1.17, "relaxed_force_constant_N_per_m": 316, "ligand's_intrinsic_charge_e": -0.11}], "angles_degrees": {"C–Ru–Cp": [129], "C–Ru–H": [85], "Cp–Ru–H": [124]}, "centre's_charge_e": {"intrinsic": 0.52, "Bader": 0.63}, "dipole_moment_D": 3.03, "highest_filled_level_eV": -6.08, "orbital_gap_eV": 3.55, "zero_point_energy_kJ_per_mol": 263.4, "entropy_at_298_K_J_per_mol_K": 367, "strongest_harmonic_infrared_bands_[cm⁻¹,km/mol]": [[586, 36], [745, 39], [821, 34], [2012, 187], [2072, 1059]], "atoms_Å": "Ru 0.000 0.000 0.000; C 1.607 1.345 -0.760; C 0.356 2.005 -0.542; C 0.083 1.952 0.870; C 1.142 1.262 1.513; C 2.043 0.861 0.491; H 2.109 1.221 -1.705; H -0.238 2.516 -1.282; H -0.775 2.391 1.354; H 1.244 1.071 2.569; H 2.923 0.252 0.646; H -0.512 -0.435 -1.459; C -1.743 -0.333 0.529; O -2.833 -0.449 0.868"}}, {"species": "propene", "name": "propene", "formula": "C3H6", "smiles": "C=CC", "spin": "singlet"}], "run_times": ["search over shapes, conformers and spins, with the learned potential OrbMol-v2, 4 runs (2 to 21 atoms): 10 to 235 s each on 4 vCPUs (AMD EPYC).", "PBE0-D3(BJ) relaxations and vibrations, in the DFT code, 2 runs (14 to 21 atoms): 476 to 911 s each on 8 vCPUs (AMD EPYC).", "single points in four functionals, with PBE0's charges and bond orders, in the DFT code, 3 runs (14 to 23 atoms): 222 to 533 s each on 8 vCPUs (AMD EPYC).", "PBE0-D3(BJ) relaxations and vibrations, in the DFT code, 2 runs (2 to 9 atoms): 3 to 12 s each on 4 vCPUs (AMD EPYC).", "single points in four functionals, with PBE0's charges and bond orders, in the DFT code, 2 runs (2 to 9 atoms): 10 to 27 s each on 4 vCPUs (AMD EPYC).", "PBE0 single points without and with spin–orbit coupling, in the DFT code, 2 runs (21 to 23 atoms): 21 to 27 s each on 8 vCPUs (AMD EPYC).", "CCSD(T) in a triple-zeta basis, and MP2 in a quadruple-zeta one, in the DFT code, 2 runs (21 to 23 atoms): 28 to 36 s each on one H200.", "PBE0 single points without and with spin–orbit coupling, in the DFT code, 3 runs (2 to 14 atoms): 3 to 32 s each on 4 vCPUs (AMD EPYC).", "CCSD(T) in a triple-zeta basis, and MP2 in a quadruple-zeta one, in the DFT code (2 atoms): 3 s on 4 vCPUs (AMD EPYC).", "CCSD(T) in a triple-zeta basis, and MP2 in a quadruple-zeta one, in the DFT code (14 atoms): 338 s on 16 vCPUs (AMD EPYC).", "CCSD(T) in a triple-zeta basis, and MP2 in a quadruple-zeta one, in the DFT code (9 atoms): 7 s on 8 vCPUs (AMD EPYC).", "search for the saddle point, with the learned potential OrbMol-v2 (23 atoms): 648 s on 4 vCPUs (AMD EPYC).", "PBE0-D3(BJ) saddle search and vibrations, in the DFT code (23 atoms): 306 s on 8 vCPUs (AMD EPYC)."]}